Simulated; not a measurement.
{"formula": "PbIn2NpCl8", "space_group": "P2/m", "property": "Mössbauer parameters", "of": {"nucleus": "237Np"}, "method": {"name": "r²SCAN", "program": "dft", "known_error": "In our tests its isomer shifts missed 6 measured ones by 6 mm/s on average, of a range of 92."}, "notes": ["The parameters are for atoms at rest. They are calculated with harder PAW data than usual. Velocities are for the γ ray of 59.54 keV. They are calculated without the U, on the structure and in the magnetic order that r²SCAN+U gave. The coupling is eQVzz, for the ground level's tabulated quadrupole moment Q of +3886 mb (Stone, IAEA, INDC(NDS)-0833, 2021).", "The isomer shift is against NpAl₂, from the density at the nucleus by a straight line that is fitted to the measured shifts of 6 sites. So few sites, of which only one is in a metal, make the known error itself unsure. The one of Np(VI) was missed by 16 mm/s when it was left out of the fit. We haven't compared this nucleus's calculated couplings with measured ones.", "Spin–orbit coupling is left out, which can move the gradients at and beside Pb, In and Np. In our tests it moved some heavy elements' by next to nothing, and Bi's in Bi₂Se₃ by over half.", "The gradients are those of the magnetic state, whose order, uneven filling of the orbitals or slight distortion can give a site a gradient or an asymmetry that the structure's symmetry forbids.", "The remaining notes are on the crystal's structure and ground state.", "The ground state's moments on neptunium are the spins alone, without the orbital moments that spin–orbit coupling brings. The real moments on neptunium, and their order, may be quite different, or they may vanish.", "r²SCAN+U can choose the wrong magnetic order, or give one to a crystal that really has none."], "caution": "The crystal's structure or ground state is in some doubt; see the notes after the results.", "structure": {"cell": {"a": 7.314, "b": 8.6, "c": 6.59, "beta": 94.27}, "sites": [["Pb", "1a", 0, 0, 0], ["In", "2l", 0.5, 0.2469, 0.5], ["Np", "1b", 0, 0.5, 0], ["Cl", "2m", 0.2497, 0, 0.3564], ["Cl", "2n", 0.1881, 0.5, 0.3429], ["Cl", "4o", 0.2116, 0.2727, 0.8743]], "relaxed_in": "r²SCAN+U (U = 1 eV on Np)", "starting_structure": "a calculated one from the Alexandria database"}, "values": {"sites": {"Np": {"isomer_shift_mm_per_s": -3, "quadrupole_coupling_mm_per_s": null}}}, "ground_state": {"method": "r²SCAN+U", "program": "dft", "energy_above_hull_meV_per_atom": 134, "magnetic_order": "antiferromagnetic", "kind_of_order_is_decided_in_this_method": false}, "notes_on_the_results": {"notes": ["At Np the calculation gives a quadrupole coupling eQVzz of +31.50 mm/s, from Vzz = +16.1 at 86° to its shortest bond (to Cl) and η = 0.79, with Vzz in 10²¹ V/m².", "No quadrupole coupling is given as a value, since the f shell may be partly filled, and this calculation can't be relied on for which of its orbitals are filled.", "No hyperfine field is given, since at Np it usually comes mostly from the 5f electrons' orbital moment, which needs spin–orbit coupling.", "The remaining notes are on the crystal's structure and ground state.", "The magnetic order is undecided, since the lowest states are too close to rank with confidence.", "The gap depends on the order: in r²SCAN+U and on the same k-points, another state, with a net moment of 3.0 μB per formula unit, has a gap that is 0.08 eV narrower.", "The electrons with a U may settle in several states, and this is the lowest that a search found in this cell."]}, "run_times": {"this_property": ["r²SCAN single point, 2 runs (24 atoms, spin-polarised): 45 s (16 k-points) and 2.4 min (54 k-points) on 16 vCPUs (Intel Xeon).", "r²SCAN single point with electric field gradients (24 atoms, 54 k-points, spin-polarised, 800 eV cutoff): 8.8 min on 16 vCPUs (Intel Xeon).", "Together these used 3.2 vCPU-hours."]}}